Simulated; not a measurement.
{"series": "Atoms on a site of In, in monolayer InSe", "what_changes": "what is put in", "about": "These values are gathered from the members' own records, and the series may have further members that aren't given here. A pair of members is compared in the methods that have both. The methods disagree on it if two put it in opposite orders, each by more than any stated margin, and it's otherwise too close to tell if one is within that margin. Signs are counted likewise. A percentage is null where the mean size is within the margin. Agreement between methods doesn't show that they're right.", "quantities": [{"quantity": "the neutral defect's formation energy, with every element from its own phase, in eV", "methods_and_checks": ["Plane-wave DFT, of single defects or pairs in free-standing monolayers, in cells of 72 to 252 sites at Γ, with no spin–orbit coupling. Each charge's lowest shape and spin was searched for, and charged cells are corrected to a lone defect. HSE06, r²SCAN+rVV10 and rev-vdW-DF2 are relaxed on their own lattices. The screened hybrid, whose exact exchange follows the sheet's screening, is a single point on HSE06's structure. X_Y is X on a site of Y, v a vacancy, ad an adatom and i an interstitial. The levels missed their lab check, by about 15% of the gap against 12 that were measured on substrates, and ordered those no better than chance. HSE06's type of doping was right in 24 of 26 cases. No formation energy was checked against a measurement."], "members": [{"member": "v_In", "HSE06": 3.07, "r²SCAN+rVV10": 2.84, "rev-vdW-DF2": 2.44}, {"member": "Be_In", "HSE06": 0.97, "r²SCAN+rVV10": 0.95, "rev-vdW-DF2": 0.73}, {"member": "B_In", "HSE06": 2.0, "r²SCAN+rVV10": 1.96, "rev-vdW-DF2": 1.7}, {"member": "C_In", "HSE06": 5.27, "r²SCAN+rVV10": 5.17, "rev-vdW-DF2": 4.86}, {"member": "Na_In", "note": "At the charge 0, r²SCAN+rVV10 has another shape or spin than HSE06, and rev-vdW-DF2 starts from that. At the charge 0 the same atoms were 0.5 eV lower as another defect, in HSE06, which isn't counted.", "HSE06": 0.91, "r²SCAN+rVV10": 0.96, "rev-vdW-DF2": 0.71}, {"member": "Mg_In", "HSE06": 0.0, "r²SCAN+rVV10": 0.0, "rev-vdW-DF2": -0.15}, {"member": "Al_In", "HSE06": -0.44, "r²SCAN+rVV10": -0.4, "rev-vdW-DF2": -0.56}, {"member": "Si_In", "note": "A carrier spreads over the cell, so this value depends on the cell's size. In r²SCAN+rVV10 it moves by +0.30 eV from Γ to the zone's boundary.", "HSE06": 1.84, "r²SCAN+rVV10": 1.89, "rev-vdW-DF2": 1.23}, {"member": "P_In", "HSE06": 2.42, "r²SCAN+rVV10": 2.46, "rev-vdW-DF2": 2.12}, {"member": "Sc_In", "HSE06": -1.45, "r²SCAN+rVV10": -1.38, "rev-vdW-DF2": -1.39}, {"member": "Ti_In", "HSE06": -0.14, "r²SCAN+rVV10": 0.18, "rev-vdW-DF2": 0.25}, {"member": "V_In", "note": "Its reservoir is a metal that HSE06 suits poorly.", "HSE06": 0.09, "r²SCAN+rVV10": 0.79, "rev-vdW-DF2": 1.14}, {"member": "Cr_In", "note": "Its reservoir is a metal that HSE06 suits poorly.", "HSE06": 1.2, "r²SCAN+rVV10": 1.46, "rev-vdW-DF2": 1.74}, {"member": "Mn_In", "note": "Its reservoir is a metal that HSE06 suits poorly.", "HSE06": 0.17, "r²SCAN+rVV10": 0.56, "rev-vdW-DF2": 1.23}, {"member": "Fe_In", "note": "Its reservoir is a metal that HSE06 suits poorly.", "HSE06": 1.09, "r²SCAN+rVV10": 1.68, "rev-vdW-DF2": 1.84}, {"member": "Co_In", "note": "Its reservoir is a metal that HSE06 suits poorly.", "HSE06": 1.05, "r²SCAN+rVV10": 1.83, "rev-vdW-DF2": 1.93}, {"member": "Ni_In", "note": "Its reservoir is a metal that HSE06 suits poorly.", "HSE06": 1.39, "r²SCAN+rVV10": 1.91, "rev-vdW-DF2": 1.81}, {"member": "Cu_In", "HSE06": 1.49, "r²SCAN+rVV10": 1.89, "rev-vdW-DF2": 1.57}, {"member": "Zn_In", "HSE06": 0.84, "r²SCAN+rVV10": 0.93, "rev-vdW-DF2": 0.72}, {"member": "Ga_In", "HSE06": -0.04, "r²SCAN+rVV10": 0.03, "rev-vdW-DF2": -0.09}, {"member": "Ge_In", "HSE06": 1.79, "r²SCAN+rVV10": 1.82, "rev-vdW-DF2": 1.27}, {"member": "As_In", "HSE06": 2.26, "r²SCAN+rVV10": 2.35, "rev-vdW-DF2": 1.82}, {"member": "Se_In", "note": "At the charge 0, r²SCAN+rVV10 has another shape or spin than HSE06, and rev-vdW-DF2 starts from that.", "HSE06": 2.73, "r²SCAN+rVV10": 2.79, "rev-vdW-DF2": 2.39}, {"member": "Y_In", "HSE06": -1.64, "r²SCAN+rVV10": -1.56, "rev-vdW-DF2": -1.55}, {"member": "Zr_In", "HSE06": 0.21, "r²SCAN+rVV10": 0.28, "rev-vdW-DF2": 0.27}, {"member": "Nb_In", "HSE06": 1.5, "r²SCAN+rVV10": 1.69, "rev-vdW-DF2": 1.82}, {"member": "Mo_In", "HSE06": 2.7, "r²SCAN+rVV10": 2.92, "rev-vdW-DF2": 3.06}, {"member": "Ru_In", "note": "Its reservoir is a metal that HSE06 suits poorly.", "HSE06": 2.61, "r²SCAN+rVV10": 3.08, "rev-vdW-DF2": 2.93}, {"member": "Rh_In", "note": "Its reservoir is a metal that HSE06 suits poorly.", "HSE06": 1.86, "r²SCAN+rVV10": 2.4, "rev-vdW-DF2": 2.28}, {"member": "Pd_In", "note": "Its reservoir is a metal that HSE06 suits poorly.", "HSE06": 1.89, "r²SCAN+rVV10": 2.25, "rev-vdW-DF2": 1.95}, {"member": "Ag_In", "HSE06": 1.69, "r²SCAN+rVV10": 2.06, "rev-vdW-DF2": 1.71}, {"member": "Cd_In", "HSE06": 1.01, "r²SCAN+rVV10": 1.08, "rev-vdW-DF2": 0.89}, {"member": "Sn_In", "note": "In rev-vdW-DF2 a carrier spreads over the cell, unlike in HSE06.", "HSE06": 1.5, "r²SCAN+rVV10": 1.47, "rev-vdW-DF2": 1.0}, {"member": "Sb_In", "HSE06": 2.16, "r²SCAN+rVV10": 2.22, "rev-vdW-DF2": 1.73}, {"member": "Hf_In", "note": "In rev-vdW-DF2 a carrier spreads over the cell, unlike in HSE06.", "HSE06": 0.59, "r²SCAN+rVV10": 0.63, "rev-vdW-DF2": 0.38}, {"member": "Ta_In", "HSE06": 2.22, "r²SCAN+rVV10": 2.36, "rev-vdW-DF2": 2.32}, {"member": "W_In", "HSE06": 3.83, "r²SCAN+rVV10": 3.97, "rev-vdW-DF2": 3.86}, {"member": "Re_In", "note": "Its reservoir is a metal that HSE06 suits poorly. At the charge 0, r²SCAN+rVV10 has another shape or spin than HSE06, and rev-vdW-DF2 starts from that.", "HSE06": 3.92, "r²SCAN+rVV10": 4.21, "rev-vdW-DF2": 3.88}, {"member": "Ir_In", "note": "Its reservoir is a metal that HSE06 suits poorly.", "HSE06": 2.77, "r²SCAN+rVV10": 3.15, "rev-vdW-DF2": 2.94}, {"member": "Pt_In", "note": "Its reservoir is a metal that HSE06 suits poorly.", "HSE06": 2.0, "r²SCAN+rVV10": 2.36, "rev-vdW-DF2": 2.08}, {"member": "Au_In", "HSE06": 1.88, "r²SCAN+rVV10": 2.24, "rev-vdW-DF2": 1.82}, {"member": "Pb_In", "HSE06": 1.45, "r²SCAN+rVV10": 1.46, "rev-vdW-DF2": 1.19}, {"member": "Bi_In", "HSE06": 1.74, "r²SCAN+rVV10": 1.81, "rev-vdW-DF2": 1.35}], "agreement": {"margin": 0.1, "all methods": {"on_each_member's_sign": {"agree": 39, "disagree": 1, "too_close_to_tell": 3}, "on_each_pair's_order": {"agree": 743, "disagree": 78, "too_close_to_tell": 82}}, "r²SCAN+rVV10 against HSE06": {"on_each_member's_sign": {"agree": 39, "disagree": 1, "too_close_to_tell": 3}, "on_each_pair's_order": {"agree": 803, "disagree": 21, "too_close_to_tell": 79}, "mean_difference": 0.194, "mean_absolute_difference_as_percent_of_the_mean_size": 12.8, "mean_absolute_difference_in_changes_between_members_as_percent_of_their_mean_size": 16.7}, "rev-vdW-DF2 against HSE06": {"on_each_member's_sign": {"agree": 39, "disagree": 1, "too_close_to_tell": 3}, "on_each_pair's_order": {"agree": 746, "disagree": 73, "too_close_to_tell": 84}, "mean_difference": 0.0191, "mean_absolute_difference_as_percent_of_the_mean_size": 19.1, "mean_absolute_difference_in_changes_between_members_as_percent_of_their_mean_size": 31.5}}}, {"quantity": "the (+1/0) level, in eV above the middle of each method's own gap", "methods_and_checks": ["Plane-wave DFT, of single defects or pairs in free-standing monolayers, in cells of 72 to 252 sites at Γ, with no spin–orbit coupling. Each charge's lowest shape and spin was searched for, and charged cells are corrected to a lone defect. HSE06, r²SCAN+rVV10 and rev-vdW-DF2 are relaxed on their own lattices. The screened hybrid, whose exact exchange follows the sheet's screening, is a single point on HSE06's structure. X_Y is X on a site of Y, v a vacancy, ad an adatom and i an interstitial. The levels missed their lab check, by about 15% of the gap against 12 that were measured on substrates, and ordered those no better than chance. HSE06's type of doping was right in 24 of 26 cases. No formation energy was checked against a measurement."], "members": [{"member": "v_In", "note": "HSE06's gap is 2.27 eV. In HSE06 the charge 0 is never the lowest (negative U).", "HSE06": -0.11, "screened hybrid": -0.27, "r²SCAN+rVV10": -0.53, "rev-vdW-DF2": -0.38}, {"member": "Be_In", "note": "HSE06's gap is 2.27 eV.", "HSE06": -0.16, "screened hybrid": -0.26, "r²SCAN+rVV10": -0.33, "rev-vdW-DF2": -0.17}, {"member": "B_In", "note": "HSE06's gap is 2.27 eV.", "HSE06": -1.13, "screened hybrid": -1.12, "r²SCAN+rVV10": -1.14, "rev-vdW-DF2": -0.9}, {"member": "C_In", "note": "HSE06's gap is 2.27 eV.", "HSE06": 0.09, "screened hybrid": -0.08, "r²SCAN+rVV10": -0.04, "rev-vdW-DF2": 0.29}, {"member": "Na_In", "note": "HSE06's gap is 2.27 eV. In HSE06 and the screened hybrid the perfect sheet's own level for trapped holes is deeper than this one or within 0.2 eV of it, so in this step the defect holds them little better, if at all. At the charge 0, r²SCAN+rVV10 has another shape or spin than HSE06, and rev-vdW-DF2 starts from that. At the charge +1 the same atoms were 0.3 eV lower as another defect, in HSE06, which isn't counted. At the charge 0 the same atoms were 0.5 eV lower as another defect, in HSE06, which isn't counted. In HSE06 the charge +1 is never the lowest (negative U).", "HSE06": -1.32, "screened hybrid": -1.33, "r²SCAN+rVV10": -1.33, "rev-vdW-DF2": -1.03}, {"member": "Mg_In", "note": "HSE06's gap is 2.27 eV.", "HSE06": -0.43, "screened hybrid": -0.56, "r²SCAN+rVV10": -0.74, "rev-vdW-DF2": -0.51}, {"member": "Al_In", "note": "HSE06's gap is 2.27 eV. In HSE06 and the screened hybrid the perfect sheet's own level for trapped holes is deeper than this one or within 0.2 eV of it, so in this step the defect holds them little better, if at all.", "HSE06": -1.29, "screened hybrid": -1.29, "r²SCAN+rVV10": -1.29, "rev-vdW-DF2": -1.0}, {"member": "Si_In", "note": "HSE06's gap is 2.27 eV. A carrier spreads over the cell, so this is a shallow, band-like level whose depth is mostly set by the cell's size, above all in the screened hybrid. In r²SCAN+rVV10 it moves by +0.30 eV from Γ to the zone's boundary.", "HSE06": 0.73, "screened hybrid": 0.82, "r²SCAN+rVV10": 0.64, "rev-vdW-DF2": 0.36}, {"member": "P_In", "note": "HSE06's gap is 2.27 eV.", "HSE06": -0.55, "screened hybrid": -0.58, "r²SCAN+rVV10": -0.61, "rev-vdW-DF2": -0.4}, {"member": "Sc_In", "note": "HSE06's gap is 2.27 eV. In HSE06 the charge +1 is never the lowest (negative U).", "HSE06": -1.12, "screened hybrid": -1.12, "r²SCAN+rVV10": -1.22, "rev-vdW-DF2": -1.06}, {"member": "Ti_In", "note": "HSE06's gap is 2.27 eV.", "HSE06": -0.45, "screened hybrid": -0.41, "r²SCAN+rVV10": -0.25, "rev-vdW-DF2": 0.11}, {"member": "V_In", "note": "HSE06's gap is 2.27 eV. At the charge +1, r²SCAN+rVV10 has another shape or spin than HSE06, and rev-vdW-DF2 starts from that.", "HSE06": -1.1, "screened hybrid": -1.12, "r²SCAN+rVV10": -1.03, "rev-vdW-DF2": -0.51}, {"member": "Cr_In", "note": "HSE06's gap is 2.27 eV. At the charge +1, r²SCAN+rVV10 has another shape or spin than HSE06, and rev-vdW-DF2 starts from that.", "HSE06": -0.71, "screened hybrid": -0.92, "r²SCAN+rVV10": -0.96, "rev-vdW-DF2": -0.48}, {"member": "Mn_In", "note": "HSE06's gap is 2.27 eV.", "HSE06": -0.63, "screened hybrid": -0.81, "r²SCAN+rVV10": -1.13, "rev-vdW-DF2": -1.02}, {"member": "Fe_In", "note": "HSE06's gap is 2.27 eV. At the charge +1, r²SCAN+rVV10 has another shape or spin than HSE06, and rev-vdW-DF2 starts from that.", "HSE06": -0.58, "screened hybrid": -0.81, "r²SCAN+rVV10": -0.73, "rev-vdW-DF2": -0.38}, {"member": "Co_In", "note": "HSE06's gap is 2.27 eV.", "HSE06": -0.71, "screened hybrid": -0.86, "r²SCAN+rVV10": -1.08, "rev-vdW-DF2": -1.08}, {"member": "Ni_In", "note": "HSE06's gap is 2.27 eV. At the charge +1, r²SCAN+rVV10 has another shape or spin than HSE06, and rev-vdW-DF2 starts from that.", "HSE06": -0.75, "screened hybrid": -0.93, "r²SCAN+rVV10": -1.11, "rev-vdW-DF2": -0.82}, {"member": "Cu_In", "note": "HSE06's gap is 2.27 eV.", "HSE06": -1.11, "screened hybrid": -1.07, "r²SCAN+rVV10": -1.02, "rev-vdW-DF2": -0.82}, {"member": "Zn_In", "note": "HSE06's gap is 2.27 eV.", "HSE06": -0.38, "screened hybrid": -0.54, "r²SCAN+rVV10": -0.78, "rev-vdW-DF2": -0.55}, {"member": "Ga_In", "note": "HSE06's gap is 2.27 eV. In HSE06 and the screened hybrid the perfect sheet's own level for trapped holes is deeper than this one or within 0.2 eV of it, so in this step the defect holds them little better, if at all.", "HSE06": -1.33, "screened hybrid": -1.35, "r²SCAN+rVV10": -1.29, "rev-vdW-DF2": -1.0}, {"member": "Ge_In", "note": "HSE06's gap is 2.27 eV.", "HSE06": 0.54, "screened hybrid": 0.54, "r²SCAN+rVV10": 0.41, "rev-vdW-DF2": 0.29}, {"member": "As_In", "note": "HSE06's gap is 2.27 eV.", "HSE06": -0.44, "screened hybrid": -0.45, "r²SCAN+rVV10": -0.49, "rev-vdW-DF2": -0.41}, {"member": "Se_In", "note": "HSE06's gap is 2.27 eV. At the charge 0, r²SCAN+rVV10 has another shape or spin than HSE06, and rev-vdW-DF2 starts from that.", "HSE06": -0.48, "screened hybrid": -0.61, "r²SCAN+rVV10": -0.72}, {"member": "Y_In", "note": "HSE06's gap is 2.27 eV.", "HSE06": -1.04, "screened hybrid": -1.07, "r²SCAN+rVV10": -1.1, "rev-vdW-DF2": -0.94}, {"member": "Zr_In", "note": "HSE06's gap is 2.27 eV.", "HSE06": 0.25, "screened hybrid": 0.22, "r²SCAN+rVV10": 0.17, "rev-vdW-DF2": 0.38}, {"member": "Nb_In", "note": "HSE06's gap is 2.27 eV.", "HSE06": -0.42, "screened hybrid": -0.48, "r²SCAN+rVV10": -0.45, "rev-vdW-DF2": -0.1}, {"member": "Mo_In", "note": "HSE06's gap is 2.27 eV.", "HSE06": -0.25, "screened hybrid": -0.28, "r²SCAN+rVV10": -0.2, "rev-vdW-DF2": 0.11}, {"member": "Ru_In", "note": "HSE06's gap is 2.27 eV.", "HSE06": -0.59, "screened hybrid": -0.65, "r²SCAN+rVV10": -0.56, "rev-vdW-DF2": -0.25}, {"member": "Rh_In", "note": "HSE06's gap is 2.27 eV.", "HSE06": -1.01, "screened hybrid": -1.06, "r²SCAN+rVV10": -0.93, "rev-vdW-DF2": -0.59}, {"member": "Pd_In", "note": "HSE06's gap is 2.27 eV.", "HSE06": -0.78, "screened hybrid": -0.95, "r²SCAN+rVV10": -1.01, "rev-vdW-DF2": -0.75}, {"member": "Ag_In", "note": "HSE06's gap is 2.27 eV. In HSE06 and the screened hybrid the perfect sheet's own level for trapped holes is deeper than this one or within 0.2 eV of it, so in this step the defect holds them little better, if at all.", "HSE06": -1.29, "screened hybrid": -1.3, "r²SCAN+rVV10": -1.21, "rev-vdW-DF2": -0.93}, {"member": "Cd_In", "note": "HSE06's gap is 2.27 eV.", "HSE06": -0.47, "screened hybrid": -0.64, "r²SCAN+rVV10": -0.88, "rev-vdW-DF2": -0.63}, {"member": "Sn_In", "note": "HSE06's gap is 2.27 eV. In rev-vdW-DF2 a carrier spreads over the cell, unlike in HSE06.", "HSE06": 0.59, "screened hybrid": 0.57, "r²SCAN+rVV10": 0.44, "rev-vdW-DF2": 0.32}, {"member": "Sb_In", "note": "HSE06's gap is 2.27 eV.", "HSE06": -0.31, "screened hybrid": -0.3, "r²SCAN+rVV10": -0.37, "rev-vdW-DF2": -0.3}, {"member": "Hf_In", "note": "HSE06's gap is 2.27 eV. In rev-vdW-DF2 a carrier spreads over the cell, unlike in HSE06.", "HSE06": 0.52, "screened hybrid": 0.49, "r²SCAN+rVV10": 0.39, "rev-vdW-DF2": 0.39}, {"member": "Ta_In", "note": "HSE06's gap is 2.27 eV.", "HSE06": -0.06, "screened hybrid": -0.12, "r²SCAN+rVV10": -0.14, "rev-vdW-DF2": 0.14}, {"member": "W_In", "note": "HSE06's gap is 2.27 eV.", "HSE06": 0.03, "screened hybrid": 0.01, "r²SCAN+rVV10": 0.02, "rev-vdW-DF2": 0.24}, {"member": "Re_In", "note": "HSE06's gap is 2.27 eV. At the charge +1, r²SCAN+rVV10 has another shape or spin than HSE06, and rev-vdW-DF2 starts from that. At the charge 0, r²SCAN+rVV10 has another shape or spin than HSE06, and rev-vdW-DF2 starts from that.", "HSE06": -0.35, "screened hybrid": -0.37, "r²SCAN+rVV10": -0.36, "rev-vdW-DF2": -0.23}, {"member": "Ir_In", "note": "HSE06's gap is 2.27 eV.", "HSE06": -0.75, "screened hybrid": -0.8, "r²SCAN+rVV10": -0.72, "rev-vdW-DF2": -0.42}, {"member": "Pt_In", "note": "HSE06's gap is 2.27 eV.", "HSE06": -1.04, "screened hybrid": -1.11, "r²SCAN+rVV10": -1.04, "rev-vdW-DF2": -0.73}, {"member": "Au_In", "note": "HSE06's gap is 2.27 eV.", "HSE06": -1.16, "screened hybrid": -1.16, "r²SCAN+rVV10": -1.12, "rev-vdW-DF2": -0.89}, {"member": "Pb_In", "note": "HSE06's gap is 2.27 eV.", "HSE06": 0.12, "screened hybrid": 0.09, "r²SCAN+rVV10": 0.01, "rev-vdW-DF2": 0.05}, {"member": "Bi_In", "note": "HSE06's gap is 2.27 eV.", "HSE06": -0.61, "screened hybrid": -0.63, "r²SCAN+rVV10": -0.65, "rev-vdW-DF2": -0.57}], "agreement": {"margin": 0.1, "all methods": {"on_each_member's_sign": {"agree": 36, "disagree": 3, "too_close_to_tell": 4}, "on_each_pair's_order": {"agree": 658, "disagree": 52, "too_close_to_tell": 193}}, "screened hybrid against HSE06": {"on_each_member's_sign": {"agree": 39, "disagree": 0, "too_close_to_tell": 4}, "on_each_pair's_order": {"agree": 782, "disagree": 0, "too_close_to_tell": 121}, "mean_difference": -0.0612, "mean_absolute_difference_as_percent_of_the_mean_size": 10.8, "mean_absolute_difference_in_changes_between_members_as_percent_of_their_mean_size": 13.5}, "r²SCAN+rVV10 against HSE06": {"on_each_member's_sign": {"agree": 39, "disagree": 0, "too_close_to_tell": 4}, "on_each_pair's_order": {"agree": 724, "disagree": 21, "too_close_to_tell": 158}, "mean_difference": -0.103, "mean_absolute_difference_as_percent_of_the_mean_size": 21.1, "mean_absolute_difference_in_changes_between_members_as_percent_of_their_mean_size": 28.5}, "rev-vdW-DF2 against HSE06": {"on_each_member's_sign": {"agree": 35, "disagree": 2, "too_close_to_tell": 5}, "on_each_pair's_order": {"agree": 641, "disagree": 44, "too_close_to_tell": 176}, "mean_difference": 0.105, "mean_absolute_difference_as_percent_of_the_mean_size": 35.2, "mean_absolute_difference_in_changes_between_members_as_percent_of_their_mean_size": 44.9}}}, {"quantity": "the (0/-1) level, in eV above the middle of each method's own gap", "methods_and_checks": ["Plane-wave DFT, of single defects or pairs in free-standing monolayers, in cells of 72 to 252 sites at Γ, with no spin–orbit coupling. Each charge's lowest shape and spin was searched for, and charged cells are corrected to a lone defect. HSE06, r²SCAN+rVV10 and rev-vdW-DF2 are relaxed on their own lattices. The screened hybrid, whose exact exchange follows the sheet's screening, is a single point on HSE06's structure. X_Y is X on a site of Y, v a vacancy, ad an adatom and i an interstitial. The levels missed their lab check, by about 15% of the gap against 12 that were measured on substrates, and ordered those no better than chance. HSE06's type of doping was right in 24 of 26 cases. No formation energy was checked against a measurement."], "members": [{"member": "v_In", "note": "HSE06's gap is 2.27 eV. In HSE06 the charge 0 is never the lowest (negative U).", "HSE06": -0.36, "screened hybrid": -0.37, "r²SCAN+rVV10": -0.37, "rev-vdW-DF2": -0.11}, {"member": "Be_In", "note": "HSE06's gap is 2.27 eV.", "HSE06": 0.06, "screened hybrid": 0.09, "r²SCAN+rVV10": 0.0, "rev-vdW-DF2": 0.12}, {"member": "B_In", "note": "No such level was found in or near the gap."}, {"member": "C_In", "note": "HSE06's gap is 2.27 eV.", "HSE06": 0.85, "screened hybrid": 0.88, "r²SCAN+rVV10": 0.71, "rev-vdW-DF2": 0.72}, {"member": "Na_In", "note": "HSE06's gap is 2.27 eV. At the charge 0, r²SCAN+rVV10 has another shape or spin than HSE06, and rev-vdW-DF2 starts from that. At the charge 0 the same atoms were 0.5 eV lower as another defect, in HSE06, which isn't counted.", "HSE06": 0.36, "screened hybrid": 0.25, "r²SCAN+rVV10": 0.23, "rev-vdW-DF2": 0.45}, {"member": "Mg_In", "note": "HSE06's gap is 2.27 eV.", "HSE06": -0.03, "screened hybrid": -0.01, "r²SCAN+rVV10": -0.12, "rev-vdW-DF2": 0.0}, {"member": "Al_In", "note": "No such level was found in or near the gap."}, {"member": "Si_In", "note": "HSE06's gap is 2.27 eV. A carrier spreads over the cell at one of the two charges, so this value depends on the cell's size. In r²SCAN+rVV10 it moves by -0.28 eV from Γ to the zone's boundary. At the charge -1 the carrier is lower when spread over the cell in HSE06, where a higher state that holds it is counted.", "HSE06": 1.47, "screened hybrid": 1.44, "r²SCAN+rVV10": 1.31}, {"member": "P_In", "note": "HSE06's gap is 2.27 eV.", "HSE06": 1.35, "screened hybrid": 1.28, "r²SCAN+rVV10": 1.19}, {"member": "Sc_In", "note": "No such level was found in or near the gap."}, {"member": "Ti_In", "note": "HSE06's gap is 2.27 eV.", "HSE06": 0.88, "screened hybrid": 0.84, "r²SCAN+rVV10": 0.91}, {"member": "V_In", "note": "HSE06's gap is 2.27 eV.", "HSE06": 0.73, "screened hybrid": 0.71, "r²SCAN+rVV10": 0.83, "rev-vdW-DF2": 1.02}, {"member": "Cr_In", "note": "HSE06's gap is 2.27 eV.", "HSE06": 0.3, "screened hybrid": 0.32, "r²SCAN+rVV10": 0.41, "rev-vdW-DF2": 0.64}, {"member": "Mn_In", "note": "HSE06's gap is 2.27 eV.", "HSE06": 0.13, "screened hybrid": 0.16, "r²SCAN+rVV10": 0.17, "rev-vdW-DF2": 0.43}, {"member": "Fe_In", "note": "HSE06's gap is 2.27 eV.", "HSE06": 0.2, "screened hybrid": 0.34, "r²SCAN+rVV10": 0.44, "rev-vdW-DF2": 0.59}, {"member": "Co_In", "note": "HSE06's gap is 2.27 eV.", "HSE06": 0.13, "screened hybrid": 0.16, "r²SCAN+rVV10": 0.19, "rev-vdW-DF2": 0.5}, {"member": "Ni_In", "note": "HSE06's gap is 2.27 eV.", "HSE06": 0.22, "screened hybrid": 0.22, "r²SCAN+rVV10": 0.28, "rev-vdW-DF2": 0.57}, {"member": "Cu_In", "note": "HSE06's gap is 2.27 eV.", "HSE06": 0.6, "screened hybrid": 0.44, "r²SCAN+rVV10": 0.3, "rev-vdW-DF2": 0.48}, {"member": "Zn_In", "note": "HSE06's gap is 2.27 eV.", "HSE06": -0.07, "screened hybrid": -0.06, "r²SCAN+rVV10": -0.15, "rev-vdW-DF2": 0.02}, {"member": "Ga_In", "note": "No such level was found in or near the gap."}, {"member": "Ge_In", "note": "HSE06's gap is 2.27 eV.", "HSE06": 0.98, "screened hybrid": 1.0, "r²SCAN+rVV10": 0.9, "rev-vdW-DF2": 0.93}, {"member": "As_In", "note": "HSE06's gap is 2.27 eV.", "HSE06": 1.18, "screened hybrid": 1.11, "r²SCAN+rVV10": 1.03, "rev-vdW-DF2": 1.29}, {"member": "Se_In", "note": "HSE06's gap is 2.27 eV. At the charge 0, r²SCAN+rVV10 has another shape or spin than HSE06, and rev-vdW-DF2 starts from that.", "HSE06": -0.02, "screened hybrid": -0.01, "r²SCAN+rVV10": -0.07, "rev-vdW-DF2": 0.17}, {"member": "Y_In", "note": "No such level was found in or near the gap."}, {"member": "Zr_In", "note": "HSE06's gap is 2.27 eV.", "HSE06": 1.23, "screened hybrid": 1.3, "r²SCAN+rVV10": 1.07, "rev-vdW-DF2": 0.96}, {"member": "Nb_In", "note": "HSE06's gap is 2.27 eV.", "HSE06": 1.31, "screened hybrid": 1.32, "r²SCAN+rVV10": 1.23}, {"member": "Mo_In", "note": "HSE06's gap is 2.27 eV.", "HSE06": 0.9, "screened hybrid": 0.9, "r²SCAN+rVV10": 0.93}, {"member": "Ru_In", "note": "HSE06's gap is 2.27 eV.", "HSE06": 0.54, "screened hybrid": 0.53, "r²SCAN+rVV10": 0.58, "rev-vdW-DF2": 0.79}, {"member": "Rh_In", "note": "HSE06's gap is 2.27 eV.", "HSE06": 0.54, "screened hybrid": 0.56, "r²SCAN+rVV10": 0.51, "rev-vdW-DF2": 0.59}, {"member": "Pd_In", "note": "HSE06's gap is 2.27 eV.", "HSE06": 0.24, "screened hybrid": 0.24, "r²SCAN+rVV10": 0.23, "rev-vdW-DF2": 0.35}, {"member": "Ag_In", "note": "HSE06's gap is 2.27 eV.", "HSE06": 0.57, "screened hybrid": 0.43, "r²SCAN+rVV10": 0.33, "rev-vdW-DF2": 0.49}, {"member": "Cd_In", "note": "HSE06's gap is 2.27 eV.", "HSE06": -0.14, "screened hybrid": -0.14, "r²SCAN+rVV10": -0.23, "rev-vdW-DF2": -0.04}, {"member": "Sn_In", "note": "HSE06's gap is 2.27 eV. In rev-vdW-DF2 a carrier spreads over the cell, unlike in HSE06.", "HSE06": 1.0, "screened hybrid": 1.05, "r²SCAN+rVV10": 0.92, "rev-vdW-DF2": 0.98}, {"member": "Sb_In", "note": "HSE06's gap is 2.27 eV.", "HSE06": 1.21, "screened hybrid": 1.16, "r²SCAN+rVV10": 1.06}, {"member": "Hf_In", "note": "HSE06's gap is 2.27 eV. In rev-vdW-DF2 a carrier spreads over the cell, unlike in HSE06.", "HSE06": 1.07, "screened hybrid": 1.13, "r²SCAN+rVV10": 0.96, "rev-vdW-DF2": 1.02}, {"member": "Ta_In", "note": "HSE06's gap is 2.27 eV.", "HSE06": 1.37, "screened hybrid": 1.47, "r²SCAN+rVV10": 1.18, "rev-vdW-DF2": 0.95}, {"member": "W_In", "note": "HSE06's gap is 2.27 eV.", "HSE06": 1.13, "screened hybrid": 1.22, "r²SCAN+rVV10": 0.93, "rev-vdW-DF2": 0.78}, {"member": "Re_In", "note": "HSE06's gap is 2.27 eV. At the charge 0, r²SCAN+rVV10 has another shape or spin than HSE06, and rev-vdW-DF2 starts from that.", "HSE06": 0.88, "screened hybrid": 0.9, "r²SCAN+rVV10": 0.96}, {"member": "Ir_In", "note": "HSE06's gap is 2.27 eV.", "HSE06": 0.65, "screened hybrid": 0.67, "r²SCAN+rVV10": 0.6, "rev-vdW-DF2": 0.68}, {"member": "Pt_In", "note": "HSE06's gap is 2.27 eV.", "HSE06": 0.44, "screened hybrid": 0.46, "r²SCAN+rVV10": 0.43, "rev-vdW-DF2": 0.51}, {"member": "Au_In", "note": "HSE06's gap is 2.27 eV.", "HSE06": 0.56, "screened hybrid": 0.43, "r²SCAN+rVV10": 0.32, "rev-vdW-DF2": 0.51}, {"member": "Pb_In", "note": "HSE06's gap is 2.27 eV.", "HSE06": 0.66, "screened hybrid": 0.68, "r²SCAN+rVV10": 0.65, "rev-vdW-DF2": 0.64}, {"member": "Bi_In", "note": "HSE06's gap is 2.27 eV.", "HSE06": 1.35, "screened hybrid": 1.32, "r²SCAN+rVV10": 1.23}], "agreement": {"margin": 0.1, "all methods": {"on_each_member's_sign": {"agree": 33, "disagree": 0, "too_close_to_tell": 5}, "on_each_pair's_order": {"agree": 533, "disagree": 21, "too_close_to_tell": 149}}, "screened hybrid against HSE06": {"on_each_member's_sign": {"agree": 34, "disagree": 0, "too_close_to_tell": 4}, "on_each_pair's_order": {"agree": 611, "disagree": 0, "too_close_to_tell": 92}, "mean_difference": -0.00132, "mean_absolute_difference_as_percent_of_the_mean_size": 6.6, "mean_absolute_difference_in_changes_between_members_as_percent_of_their_mean_size": 11.6}, "r²SCAN+rVV10 against HSE06": {"on_each_member's_sign": {"agree": 34, "disagree": 0, "too_close_to_tell": 4}, "on_each_pair's_order": {"agree": 576, "disagree": 8, "too_close_to_tell": 119}, "mean_difference": -0.0629, "mean_absolute_difference_as_percent_of_the_mean_size": 15.4, "mean_absolute_difference_in_changes_between_members_as_percent_of_their_mean_size": 22.0}, "rev-vdW-DF2 against HSE06": {"on_each_member's_sign": {"agree": 25, "disagree": 0, "too_close_to_tell": 5}, "on_each_pair's_order": {"agree": 313, "disagree": 15, "too_close_to_tell": 107}, "mean_difference": 0.0637, "mean_absolute_difference_as_percent_of_the_mean_size": 30.7, "mean_absolute_difference_in_changes_between_members_as_percent_of_their_mean_size": 44.1}}}]}